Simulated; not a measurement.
{"formula": "La3AlTiS7", "space_group": "P6_3", "property": "vacancy", "of": {"defect": "Ti vacancy", "charge": 0}, "method": {"name": "r²SCAN supercell, relaxed in a fixed cell", "program": "dft", "known_error": "In 25 pure metals the vacancy's energy was 0.3 eV from the measured one on average and up to 1.1 eV off, and five vacancies other than O's in compounds with a gap were 0.2 to 1.1 eV too low; no alloy or metallic compound was checked, and of magnetic compounds only two oxides, whose O vacancies were 0.3 and 0.9 eV too high."}, "notes": ["It is in a ferromagnetic supercell of 72 atoms that repeats every 10.1 Å.", "In the compound the chemical potential of Ti is at most its element's, and wherever it is lower, the vacancy costs less by as much.", "Only the neutral defect was calculated, though in a crystal with a gap a charged one may cost less.", "The remaining notes are on the crystal's structure and ground state.", "r²SCAN can choose the wrong magnetic order, or give one to a crystal that really has none."], "caution": "The crystal's structure or ground state is in some doubt; see the notes after the results.", "values": {"formation_energy_with_its_atom_put_in_its_element_eV": 1.24, "the_same_with_no_atom_moved_eV": 2.04, "element_as": "ω-Ti (space group P6/mmm, lower in r²SCAN than its usual form)", "change_of_net_moment_muB": -4.0}, "structure": {"cell": {"a": 10.115, "c": 6.29}, "sites": [["La", "6c", 0.1485, 0.3773, 0], ["Al", "2b", "1/3", "2/3", 0.424], ["Ti", "2a", 0, 0, 0.324], ["S", "2b", "1/3", "2/3", 0.7794], ["S", "6c", 0.0921, 0.2276, 0.5766], ["S", "6c", 0.0994, 0.5765, 0.2812]], "relaxed_in": "r²SCAN", "starting_structure": "a calculated one from the Materials Project"}, "ground_state": {"method": "r²SCAN", "program": "dft", "energy_above_hull_meV_per_atom": 0, "magnetic_order": "ferromagnetic", "kind_of_order_is_decided_in_this_method": false}, "notes_on_the_results": {"notes": ["Relaxing moves the nearest atoms: 6 S by 0.08 to 0.23 Å outwards.", "The crystal's gap in r²SCAN is 0.22 eV, and the vacancy leaves no level deep in it, and no free electrons or holes.", "A learned potential (PET-OMat) gave DFT its first guess, and found no other low minimum by pushing the atoms around this vacancy. Ten further starting structures for DFT had a new bond or two between the vacancy's anions, or one anion moved into the empty site. Those gave no clearly lower form.", "The remaining notes are on the crystal's structure and ground state.", "The crystal's relaxation moved far from the starting structure.", "The magnetic order is undecided, since the lowest states are too close to rank with confidence.", "A distortion to a lower symmetry strains the crystal by up to 0.5% and shifts atoms by up to 0.05 Å, which is averaged out in the structure that is given.", "Calculated moments can open a gap as narrow as this crystal's in one that is really a metal, as r²SCAN's do in TaSe₂, though a real gap may also be wider."]}, "run_times": {"this_property": ["The learned potential PET-OMat, relaxations of a supercell with a vacancy (71 atoms, 1 defect position): 38 s on 16 vCPUs (AMD EPYC).", "r²SCAN relaxation in a fixed cell, 12 runs (8 k-points, spin-polarised): from 3.4 min (71 atoms, 5 steps) to 13 min (71 atoms, 16 steps) on 16 vCPUs, summing to 85 min.", "r²SCAN single point, 4 runs (spin-polarised): from 22 s (24 atoms, 24 k-points) to 5.7 min (71 atoms, 28 k-points) on 16 vCPUs (Intel Xeon), summing to 10 min.", "Together these used 26 vCPU-hours.", "Its runs, timed or not, include those on the perfect crystal, but not any shared ones behind its element's energy."]}}